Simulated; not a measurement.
{"formula": "C16H13FN2O2", "space_group": "P-1", "property": "Bader charges", "method": {"name": "r²SCAN+rVV10, with Bader's analysis of the density", "program": "our DFT code", "known_error": "In our tests on over 100 crystals, our DFT code's and VASP's mean charges of an element differed by 0.01 e in the median, and by about 0.3 e at most, in perchlorates, where our DFT code's match a calculation with all the electrons."}, "notes": ["Sites are numbered by element in the order of the structure's list, and are given only where an element's atoms differ by 0.05 e or more.", "A Bader charge is not an oxidation state: in a salt it's usually smaller, and in an alloy it also counts how the atoms share the space.", "Our own script averages the atoms' charges, and gives any maximum of the density on a bond between two like atoms of a non-metal or metalloid to those atoms.", "The remaining notes are on the crystal's structure and ground state.", "In a crystal of molecules, the gap in r²SCAN+rVV10 was typically 35 to 45% narrower than by G₀W₀ in our tests."], "values": {"mean_charges_e": {"C": 0.26, "H": 0.13, "O": -1.2, "N": -1.34, "F": -0.69}, "charges_of_unlike_sites_e": {"C1": 0.0, "C2": -0.02, "C3": 0.87, "C4": -0.04, "C5": -0.02, "C6": 0.45, "C7": 0.01, "C8": 0.18, "C9": 0.11, "C10": 1.11, "C11": 0.03, "C12": 0.03, "C13": -0.02, "C14": 0.03, "C15": 0.99, "C16": 0.43, "H1": 0.1, "H2": 0.05, "H3": 0.04, "H4": 0.03, "H5": 0.51, "H6": 0.1, "H7": 0.05, "H8": 0.07, "H9": 0.06, "H10": 0.06, "H11": 0.05, "H12": 0.51, "H13": 0.0}, "mean_basin_volumes_Å3": {"C": 9.2, "H": 6.0, "O": 16.2, "N": 18.2, "F": 17.0}}, "structure": {"cell": {"a": 8.599, "b": 8.771, "c": 9.615, "alpha": 71.21, "beta": 74.67, "gamma": 75.36}, "sites": [["C", "2i", 0.0119, 0.0471, 0.2211], ["C", "2i", 0.0266, 0.284, 0.9456], ["C", "2i", 0.0887, 0.6613, 0.5442], ["C", "2i", 0.0962, 0.691, 0.9328], ["C", "2i", 0.1049, 0.8094, 0.7948], ["C", "2i", 0.134, 0.0267, 0.0983], ["C", "2i", 0.1448, 0.1412, 0.9602], ["C", "2i", 0.2201, 0.6397, 0.612], ["C", "2i", 0.2391, 0.7801, 0.6616], ["C", "2i", 0.3202, 0.4888, 0.6419], ["C", "2i", 0.3146, 0.3252, 0.1677], ["C", "2i", 0.3444, 0.4577, 0.2236], ["C", "2i", 0.3549, 0.1562, 0.2745], ["C", "2i", 0.4062, 0.7435, 0.6982], ["C", "2i", 0.4752, 0.8798, 0.6954], ["C", "2i", 0.497, 0.5909, 0.7257], ["H", "2i", 0.0066, 0.9508, 0.3256], ["H", "2i", 0.0307, 0.3757, 0.8381], ["H", "2i", 0.1863, 0.5782, 0.9448], ["H", "2i", 0.187, 0.3492, 0.1561], ["H", "2i", 0.2067, 0.3496, 0.5789], ["H", "2i", 0.2401, 0.1166, 0.8668], ["H", "2i", 0.2302, 0.8931, 0.57], ["H", "2i", 0.2458, 0.4817, 0.3173], ["H", "2i", 0.2703, 0.1493, 0.3833], ["H", "2i", 0.344, 0.5752, 0.1373], ["H", "2i", 0.3425, 0.0584, 0.2337], ["H", "2i", 0.3867, 0.2477, 0.64], ["H", "2i", 0.3913, 0.3276, 0.0562], ["O", "2i", 0.3984, 0.0211, 0.6619], ["O", "2i", 0.4506, 0.4613, 0.7085], ["N", "2i", 0.0224, 0.3166, 0.512], ["N", "2i", 0.3079, 0.3552, 0.612], ["F", "2i", 0.2485, 0.8874, 0.115]], "relaxed_in": "r²SCAN+rVV10", "starting_structure": "a measured one from the Crystallography Open Database"}, "ground_state": {"method": "r²SCAN+rVV10", "program": "our DFT code", "energy_above_hull_meV_per_atom": 260, "magnetic_order": "none"}, "notes_on_the_results": {"notes": ["The basins leave out 4% of the cell, where the density is under 0.001 electrons per bohr³.", "The remaining notes are on the crystal's structure and ground state.", "Its volume ends 7% smaller than in the measured structure from which it began. The calculation leaves out thermal and zero-point expansion."]}, "run_times": {"this_property": ["Our DFT code, r²SCAN+rVV10 single point with Bader charges (68 atoms, 72 k-points): 43 s on 16 vCPUs (AMD EPYC)."]}}